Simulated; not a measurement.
{"formula": "CsHSeO4", "space_group": "P2_1/c", "property": "band gap", "method": {"name": "HSE06, without phonons or spin–orbit coupling, but for the values that name the coupling", "program": "dft"}, "notes": ["Coordinates of k are in the reciprocal axes of the conventional cell."], "values": {"band_gap_eV": 5.97, "gap_type": "direct", "valence_top_at": "Γ", "conduction_bottom_at": "Γ", "least_direct_gap_eV": 5.97, "band_gap_with_spin_orbit_eV": 5.97}, "structure": {"cell": {"a": 8.008, "b": 8.534, "c": 7.765, "beta": 111.24}, "sites": [["Cs", "4e", 0.2082, 0.1285, 0.2075], ["H", "4e", 0.3915, 0.7065, 0.9656], ["Se", "4e", 0.2548, 0.627, 0.2237], ["O", "4e", 0.1097, 0.734, 0.6396], ["O", "4e", 0.1779, 0.0177, 0.8078], ["O", "4e", 0.3516, 0.5671, 0.0817], ["O", "4e", 0.4358, 0.7097, 0.4003]], "relaxed_in": "r²SCAN", "starting_structure": "a calculated one from the Materials Project"}, "ground_state": {"method": "r²SCAN", "program": "dft", "energy_above_hull_meV_per_atom": 0, "band_gap_eV": 4.7, "magnetic_order": "none"}, "notes_on_the_results": {"notes": ["The valence bands are as high at the zone-boundary point k = (0.5, 0, 0), to within 0.01 eV.", "Spin–orbit coupling doesn't change the gap in r²SCAN on this structure, and so is taken not to change HSE06's."], "on_the_method": {"known_error": "In our tests on crystals other than halides to which it gave 4 to 6 eV, HSE06 missed 14 measured band gaps by 0.4 eV on average, nearly always too narrow, and 28 edges of absorption by as much, either way."}}, "run_times": {"this_property": ["HSE06 single point with band energies (28 atoms, 20 k-points, bands at 6 k-points): 51 s on 16 vCPUs (AMD EPYC).", "r²SCAN+SOC single point with band energies (28 atoms, 3×3×3 k-mesh, with a search for the band edges over many further k-points): 27 s on 16 vCPUs (AMD EPYC).", "Together these used 21 vCPU-minutes.", "Of these, the runs added for a study of the band edges with spin–orbit coupling (methods run: r²SCAN+SOC) used 7.2 vCPU-minutes.", "A calculation may also rest on runs that weren't added for it."]}}